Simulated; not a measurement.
{"series": "CH3NC(CH3)N* → CH3NC(CH2)N* + H*, on the clean faces of conductors", "what_changes": "the face", "about": "These values are gathered from the members' own records, and the series may have further members that aren't given here. A pair of members is compared in the methods that have both. The methods disagree on it if two put it in opposite orders, each by more than any stated margin, and it's otherwise too close to tell if one is within that margin. Signs are counted likewise. A percentage is null where the mean size is within the margin. Agreement between methods doesn't show that they're right.", "quantities": [{"quantity": "the reaction's energy, in eV", "methods_and_checks": ["Plane-wave PAW DFT. rev-vdW-DF2 made the structures and vibrations, from starts that learned potentials proposed, and r²SCAN+rVV10, optB88-vdW and RPBE are single points on those structures. optB88-vdW is close kin to rev-vdW-DF2, so their agreement shows little, and RPBE has no dispersion, so it binds large fragments too weakly. A star marks what is adsorbed. Each fragment is alone in its cell on a clean face, where a film that grows is crowded and rough. Energies are electronic, with no zero-point energy unless they say so. Against 9 binding energies of H, O and small molecules on Ru, Rh and Ir, derived from measurements, the mean absolute error was 0.33 eV (29% of the mean size) in rev-vdW-DF2, 0.49 (43%) in r²SCAN+rVV10, 0.33 (29%) in optB88-vdW and 0.29 (25%) in RPBE. In rev-vdW-DF2, all of them were too strong. RPBE's error is mostly that of NH₃ and two alkanes, which it binds too weakly or not at all. In rev-vdW-DF2, 7 differences between them of over 0.2 eV (0.61 on average) were 25% off, and 100% had the right sign. So rev-vdW-DF2 missed our pass mark (0.2 eV and 25%, with differences under 50% off and 85% right in sign). Trends between faces are barely tested. No measured case had a halogen, a precursor or a large ligand, or was on Mo or a compound."], "members": [{"member": "NiAl(100)", "rev-vdW-DF2": -0.55, "r²SCAN+rVV10": -0.6, "optB88-vdW": -0.59, "RPBE": -0.34}, {"member": "RuAl(100)", "note": "CH3NC(CH3)N* had the program's warning on its electronic state: density in vacuum.", "rev-vdW-DF2": -0.1, "r²SCAN+rVV10": 0.01, "optB88-vdW": -0.14, "RPBE": 0.09}], "agreement": {"margin": 0.05, "all methods but RPBE": {"on_each_member's_sign": {"agree": 1, "disagree": 0, "too_close_to_tell": 1}, "on_each_pair's_order": {"agree": 1, "disagree": 0}}, "all methods": {"on_each_member's_sign": {"agree": 1, "disagree": 1}, "on_each_pair's_order": {"agree": 1, "disagree": 0}}, "r²SCAN+rVV10 against rev-vdW-DF2": {"on_each_member's_sign": {"agree": 1, "disagree": 0, "too_close_to_tell": 1}, "on_each_pair's_order": {"agree": 1, "disagree": 0}, "mean_difference": 0.03, "mean_absolute_difference_as_percent_of_the_mean_size": 24.6, "mean_absolute_difference_in_changes_between_members_as_percent_of_their_mean_size": 35.6}, "optB88-vdW against rev-vdW-DF2": {"on_each_member's_sign": {"agree": 2, "disagree": 0}, "on_each_pair's_order": {"agree": 1, "disagree": 0}, "mean_difference": -0.04, "mean_absolute_difference_as_percent_of_the_mean_size": 12.3, "mean_absolute_difference_in_changes_between_members_as_percent_of_their_mean_size": 0.0}, "RPBE against rev-vdW-DF2": {"on_each_member's_sign": {"agree": 1, "disagree": 1}, "on_each_pair's_order": {"agree": 1, "disagree": 0}, "mean_difference": 0.2, "mean_absolute_difference_as_percent_of_the_mean_size": 61.5, "mean_absolute_difference_in_changes_between_members_as_percent_of_their_mean_size": 4.4}}}, {"quantity": "the barrier, as the rise from the reactants to the highest of them, the top and the products, in eV", "methods_and_checks": ["Plane-wave PAW DFT. rev-vdW-DF2 made the structures and vibrations, from starts that learned potentials proposed, and r²SCAN+rVV10, optB88-vdW and RPBE are single points on those structures. optB88-vdW is close kin to rev-vdW-DF2, so their agreement shows little, and RPBE has no dispersion, so it binds large fragments too weakly. A star marks what is adsorbed. Each fragment is alone in its cell on a clean face, where a film that grows is crowded and rough. Energies are electronic, with no zero-point energy unless they say so. Against 15 barriers of small molecules on Ru, Rh, Ir and NiAl, derived from measurements (three are those of functionals that match molecular beams, one of them RPBE), the mean absolute error was 0.41 eV (46% of the mean size) in rev-vdW-DF2, 0.50 (55%) in r²SCAN+rVV10, 0.35 (39%) in optB88-vdW and 0.16 (18%) in RPBE. On average rev-vdW-DF2 put the 7 from the gas 0.56 eV (77%) too low, the 5 splittings on the surface 0.29 eV (31%) too low and the 3 recombinations 0.28 eV (22%) too high. In rev-vdW-DF2, 29 differences between them of over 0.2 eV (0.87 on average) were 58% off, and 86% had the right sign. So rev-vdW-DF2 missed our pass mark (0.2 eV and 25%, with differences under 50% off and 85% right in sign). RPBE met it. Trends between faces are barely tested. No measured case had a halogen, a precursor or a large ligand, or was on Mo or a silicide."], "members": [{"member": "NiAl(100)", "rev-vdW-DF2": 1.11, "r²SCAN+rVV10": 1.25, "optB88-vdW": 1.09, "RPBE": 1.25}, {"member": "RuAl(100)", "note": "CH3NC(CH3)N* had the program's warning on its electronic state: density in vacuum.", "rev-vdW-DF2": 1.26, "r²SCAN+rVV10": 1.25, "optB88-vdW": 1.34, "RPBE": 1.53}], "agreement": {"margin": 0.05, "all methods but RPBE": {"on_each_member's_sign": {"agree": 2, "disagree": 0}, "on_each_pair's_order": {"agree": 0, "disagree": 0, "too_close_to_tell": 1}}, "all methods": {"on_each_member's_sign": {"agree": 2, "disagree": 0}, "on_each_pair's_order": {"agree": 0, "disagree": 0, "too_close_to_tell": 1}}, "r²SCAN+rVV10 against rev-vdW-DF2": {"on_each_member's_sign": {"agree": 2, "disagree": 0}, "on_each_pair's_order": {"agree": 0, "disagree": 0, "too_close_to_tell": 1}, "mean_difference": 0.065, "mean_absolute_difference_as_percent_of_the_mean_size": 6.3, "mean_absolute_difference_in_changes_between_members_as_percent_of_their_mean_size": 100.0}, "optB88-vdW against rev-vdW-DF2": {"on_each_member's_sign": {"agree": 2, "disagree": 0}, "on_each_pair's_order": {"agree": 1, "disagree": 0}, "mean_difference": 0.03, "mean_absolute_difference_as_percent_of_the_mean_size": 4.2, "mean_absolute_difference_in_changes_between_members_as_percent_of_their_mean_size": 66.7}, "RPBE against rev-vdW-DF2": {"on_each_member's_sign": {"agree": 2, "disagree": 0}, "on_each_pair's_order": {"agree": 1, "disagree": 0}, "mean_difference": 0.205, "mean_absolute_difference_as_percent_of_the_mean_size": 17.3, "mean_absolute_difference_in_changes_between_members_as_percent_of_their_mean_size": 86.7}}}]}